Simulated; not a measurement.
{"series": "the step X–H → H in one of that atom's back bonds (X is the site's own atom), at the dangling bonds in a stack of HfSiO₄ on Si(001)", "what_changes": "the site", "about": "These values are gathered from the members' own records, and the series may have further members that aren't given here. A pair of members is compared in the methods that have both. The methods disagree on it if two put it in opposite orders, each by more than any stated margin, and it's otherwise too close to tell if one is within that margin. Signs are counted likewise. A percentage is null where the mean size is within the margin. Agreement between methods doesn't show that they're right.", "quantities": [{"quantity": "the barrier from the start, in eV", "methods_and_checks": ["Plane-wave PAW DFT, with waves that fade out about a cutoff of 510 eV and end at 561, the one k-point (¼, ¼, ¼) and 0.01 eV of Gaussian smearing. A learned potential proposed each route, and r²SCAN and HSE06 each relaxed its ends and its elastic band, unless a member's note says otherwise. The other hybrids are single points on HSE06's path, and the other functionals on r²SCAN's. Each member has its own lowest route, so the partner atoms can differ, as well as what the series changes. A route has a start and an end. Each is this route's own local minimum, with the reactants or the products side by side, and their lowest form can lie well under it. Against 10 measured activation energies of H₂'s reaction with dangling bonds and of the H's loss, with zero-point terms, HSE06 was 0.35 eV off on average (16% of their size). That missed our marks, but beat predicting no change between like cases. The others' mean misses were: HISS 0.36 eV (17%), r²SCAN 0.39 eV (18%). At the Si and Ge of a channel, its barriers counted from H₂ in the gas were on average 0.33 eV too low (21%), and its energies to free an H atom 0.48 eV too high (18%). Some of the measured barriers count from H₂ dissolved in the oxide, which could move that first error by 0.1 eV (6%) either way. Those are all in Si, SiGe, SiC or SiO₂, and no other material's, passivant's or step's energy was checked."], "members": [{"member": "a dangling bond on Si, backed by three Si, at H114, 0.6 Å into the Si from interface 1, the upper (001) face of Si under HfSiO₄", "HSE06": 1.77, "HISS": 1.92, "r²SCAN": 1.68, "RPBE": 1.62}, {"member": "a dangling bond on Si, backed by three Si, at H126, 0.5 Å into the Si from interface 2, the lower (001) face of Si under HfSiO₄", "HSE06": 1.67, "HISS": 1.83, "r²SCAN": 1.58, "RPBE": 1.52}, {"member": "a dangling bond on Si, backed by two Si and one O, at H108, 0.7 Å into the Si from interface 1, the upper (001) face of Si under HfSiO₄", "note": "In HSE06 and r²SCAN the end lies under 0.03 eV below the top, and so is hardly a minimum.", "HSE06": 2.04, "HISS": 2.24, "r²SCAN": 1.95, "RPBE": 1.85}, {"member": "a dangling bond on Si, backed by two Si and one O, at H120, 0.6 Å into the Si from interface 2, the lower (001) face of Si under HfSiO₄", "HSE06": 2.11, "HISS": 2.3, "r²SCAN": 2.02, "RPBE": 1.92}], "agreement": {"margin": 0.05, "all methods": {"on_each_member's_sign": {"agree": 4, "disagree": 0}, "on_each_pair's_order": {"agree": 6, "disagree": 0}}, "HISS against HSE06": {"on_each_member's_sign": {"agree": 4, "disagree": 0}, "on_each_pair's_order": {"agree": 6, "disagree": 0}, "mean_difference": 0.175, "mean_absolute_difference_as_percent_of_the_mean_size": 9.2, "mean_absolute_difference_in_changes_between_members_as_percent_of_their_mean_size": 11.3}, "r²SCAN against HSE06": {"on_each_member's_sign": {"agree": 4, "disagree": 0}, "on_each_pair's_order": {"agree": 6, "disagree": 0}, "mean_difference": -0.09, "mean_absolute_difference_as_percent_of_the_mean_size": 4.7, "mean_absolute_difference_in_changes_between_members_as_percent_of_their_mean_size": 0.0}, "RPBE against HSE06": {"on_each_member's_sign": {"agree": 4, "disagree": 0}, "on_each_pair's_order": {"agree": 6, "disagree": 0}, "mean_difference": -0.17, "mean_absolute_difference_as_percent_of_the_mean_size": 9.0, "mean_absolute_difference_in_changes_between_members_as_percent_of_their_mean_size": 10.1}}}, {"quantity": "the reverse barrier, in eV", "methods_and_checks": ["Plane-wave PAW DFT, with waves that fade out about a cutoff of 510 eV and end at 561, the one k-point (¼, ¼, ¼) and 0.01 eV of Gaussian smearing. A learned potential proposed each route, and r²SCAN and HSE06 each relaxed its ends and its elastic band, unless a member's note says otherwise. The other hybrids are single points on HSE06's path, and the other functionals on r²SCAN's. Each member has its own lowest route, so the partner atoms can differ, as well as what the series changes. A route has a start and an end. Each is this route's own local minimum, with the reactants or the products side by side, and their lowest form can lie well under it. Against 10 measured activation energies of H₂'s reaction with dangling bonds and of the H's loss, with zero-point terms, HSE06 was 0.35 eV off on average (16% of their size). That missed our marks, but beat predicting no change between like cases. The others' mean misses were: HISS 0.36 eV (17%), r²SCAN 0.39 eV (18%). At the Si and Ge of a channel, its barriers counted from H₂ in the gas were on average 0.33 eV too low (21%), and its energies to free an H atom 0.48 eV too high (18%). Some of the measured barriers count from H₂ dissolved in the oxide, which could move that first error by 0.1 eV (6%) either way. Those are all in Si, SiGe, SiC or SiO₂, and no other material's, passivant's or step's energy was checked."], "members": [{"member": "a dangling bond on Si, backed by three Si, at H114, 0.6 Å into the Si from interface 1, the upper (001) face of Si under HfSiO₄", "HSE06": 0.15, "HISS": 0.19, "r²SCAN": 0.11, "RPBE": 0.1}, {"member": "a dangling bond on Si, backed by three Si, at H126, 0.5 Å into the Si from interface 2, the lower (001) face of Si under HfSiO₄", "HSE06": 0.16, "HISS": 0.21, "r²SCAN": 0.13, "RPBE": 0.12}, {"member": "a dangling bond on Si, backed by two Si and one O, at H108, 0.7 Å into the Si from interface 1, the upper (001) face of Si under HfSiO₄", "note": "In HSE06 and r²SCAN the end lies under 0.03 eV below the top, and so is hardly a minimum.", "HSE06": 0.02, "HISS": 0.05, "r²SCAN": 0.0, "RPBE": 0.0}, {"member": "a dangling bond on Si, backed by two Si and one O, at H120, 0.6 Å into the Si from interface 2, the lower (001) face of Si under HfSiO₄", "HSE06": 0.12, "HISS": 0.18, "r²SCAN": 0.09, "RPBE": 0.03}], "agreement": {"margin": 0.05, "all methods": {"on_each_member's_sign": {"agree": 2, "disagree": 0, "too_close_to_tell": 2}, "on_each_pair's_order": {"agree": 2, "disagree": 0, "too_close_to_tell": 4}}, "HISS against HSE06": {"on_each_member's_sign": {"agree": 3, "disagree": 0, "too_close_to_tell": 1}, "on_each_pair's_order": {"agree": 3, "disagree": 0, "too_close_to_tell": 3}, "mean_difference": 0.045, "mean_absolute_difference_as_percent_of_the_mean_size": 40.0, "mean_absolute_difference_in_changes_between_members_as_percent_of_their_mean_size": 22.2}, "r²SCAN against HSE06": {"on_each_member's_sign": {"agree": 3, "disagree": 0, "too_close_to_tell": 1}, "on_each_pair's_order": {"agree": 3, "disagree": 0, "too_close_to_tell": 3}, "mean_difference": -0.03, "mean_absolute_difference_as_percent_of_the_mean_size": 26.7, "mean_absolute_difference_in_changes_between_members_as_percent_of_their_mean_size": 13.3}, "RPBE against HSE06": {"on_each_member's_sign": {"agree": 2, "disagree": 0, "too_close_to_tell": 2}, "on_each_pair's_order": {"agree": 2, "disagree": 0, "too_close_to_tell": 4}, "mean_difference": -0.05, "mean_absolute_difference_as_percent_of_the_mean_size": 44.4, "mean_absolute_difference_in_changes_between_members_as_percent_of_their_mean_size": 48.9}}}, {"quantity": "the reaction energy, in eV", "methods_and_checks": ["Plane-wave PAW DFT, with waves that fade out about a cutoff of 510 eV and end at 561, the one k-point (¼, ¼, ¼) and 0.01 eV of Gaussian smearing. A learned potential proposed each route, and r²SCAN and HSE06 each relaxed its ends and its elastic band, unless a member's note says otherwise. The other hybrids are single points on HSE06's path, and the other functionals on r²SCAN's. Each member has its own lowest route, so the partner atoms can differ, as well as what the series changes. A route has a start and an end. Each is this route's own local minimum, with the reactants or the products side by side, and their lowest form can lie well under it. Against 10 measured activation energies of H₂'s reaction with dangling bonds and of the H's loss, with zero-point terms, HSE06 was 0.35 eV off on average (16% of their size). That missed our marks, but beat predicting no change between like cases. The others' mean misses were: HISS 0.36 eV (17%), r²SCAN 0.39 eV (18%). At the Si and Ge of a channel, its barriers counted from H₂ in the gas were on average 0.33 eV too low (21%), and its energies to free an H atom 0.48 eV too high (18%). Some of the measured barriers count from H₂ dissolved in the oxide, which could move that first error by 0.1 eV (6%) either way. Those are all in Si, SiGe, SiC or SiO₂, and no other material's, passivant's or step's energy was checked."], "members": [{"member": "a dangling bond on Si, backed by three Si, at H114, 0.6 Å into the Si from interface 1, the upper (001) face of Si under HfSiO₄", "HSE06": 1.63, "HISS": 1.73, "r²SCAN": 1.58, "RPBE": 1.51}, {"member": "a dangling bond on Si, backed by three Si, at H126, 0.5 Å into the Si from interface 2, the lower (001) face of Si under HfSiO₄", "HSE06": 1.52, "HISS": 1.62, "r²SCAN": 1.45, "RPBE": 1.4}, {"member": "a dangling bond on Si, backed by two Si and one O, at H108, 0.7 Å into the Si from interface 1, the upper (001) face of Si under HfSiO₄", "note": "In HSE06 and r²SCAN the end lies under 0.03 eV below the top, and so is hardly a minimum.", "HSE06": 2.02, "HISS": 2.19, "r²SCAN": 1.94, "RPBE": 1.85}, {"member": "a dangling bond on Si, backed by two Si and one O, at H120, 0.6 Å into the Si from interface 2, the lower (001) face of Si under HfSiO₄", "HSE06": 1.99, "HISS": 2.12, "r²SCAN": 1.93, "RPBE": 1.89}], "agreement": {"margin": 0.05, "all methods": {"on_each_member's_sign": {"agree": 4, "disagree": 0}, "on_each_pair's_order": {"agree": 5, "disagree": 0, "too_close_to_tell": 1}}, "HISS against HSE06": {"on_each_member's_sign": {"agree": 4, "disagree": 0}, "on_each_pair's_order": {"agree": 5, "disagree": 0, "too_close_to_tell": 1}, "mean_difference": 0.125, "mean_absolute_difference_as_percent_of_the_mean_size": 7.0, "mean_absolute_difference_in_changes_between_members_as_percent_of_their_mean_size": 12.9}, "r²SCAN against HSE06": {"on_each_member's_sign": {"agree": 4, "disagree": 0}, "on_each_pair's_order": {"agree": 5, "disagree": 0, "too_close_to_tell": 1}, "mean_difference": -0.065, "mean_absolute_difference_as_percent_of_the_mean_size": 3.6, "mean_absolute_difference_in_changes_between_members_as_percent_of_their_mean_size": 5.4}, "RPBE against HSE06": {"on_each_member's_sign": {"agree": 4, "disagree": 0}, "on_each_pair's_order": {"agree": 5, "disagree": 0, "too_close_to_tell": 1}, "mean_difference": -0.128, "mean_absolute_difference_as_percent_of_the_mean_size": 7.1, "mean_absolute_difference_in_changes_between_members_as_percent_of_their_mean_size": 11.3}}}, {"quantity": "the top's height over the separated reactants, with the site neutral, any molecule in the gas and any carrier at the band edge of Si, in eV", "methods_and_checks": ["Plane-wave PAW DFT, with waves that fade out about a cutoff of 510 eV and end at 561, the one k-point (¼, ¼, ¼) and 0.01 eV of Gaussian smearing. A learned potential proposed each route, and r²SCAN and HSE06 each relaxed its ends and its elastic band, unless a member's note says otherwise. The other hybrids are single points on HSE06's path, and the other functionals on r²SCAN's. Each member has its own lowest route, so the partner atoms can differ, as well as what the series changes. A route has a start and an end. Each is this route's own local minimum, with the reactants or the products side by side, and their lowest form can lie well under it. Against 10 measured activation energies of H₂'s reaction with dangling bonds and of the H's loss, with zero-point terms, HSE06 was 0.35 eV off on average (16% of their size). That missed our marks, but beat predicting no change between like cases. The others' mean misses were: HISS 0.36 eV (17%), r²SCAN 0.39 eV (18%). At the Si and Ge of a channel, its barriers counted from H₂ in the gas were on average 0.33 eV too low (21%), and its energies to free an H atom 0.48 eV too high (18%). Some of the measured barriers count from H₂ dissolved in the oxide, which could move that first error by 0.1 eV (6%) either way. Those are all in Si, SiGe, SiC or SiO₂, and no other material's, passivant's or step's energy was checked."], "members": [{"member": "a dangling bond on Si, backed by three Si, at H114, 0.6 Å into the Si from interface 1, the upper (001) face of Si under HfSiO₄", "HSE06": 1.77, "HISS": 1.92, "r²SCAN": 1.68, "RPBE": 1.62}, {"member": "a dangling bond on Si, backed by three Si, at H126, 0.5 Å into the Si from interface 2, the lower (001) face of Si under HfSiO₄", "HSE06": 1.67, "HISS": 1.83, "r²SCAN": 1.58, "RPBE": 1.52}, {"member": "a dangling bond on Si, backed by two Si and one O, at H108, 0.7 Å into the Si from interface 1, the upper (001) face of Si under HfSiO₄", "note": "In HSE06 and r²SCAN the end lies under 0.03 eV below the top, and so is hardly a minimum.", "HSE06": 2.04, "HISS": 2.24, "r²SCAN": 1.95, "RPBE": 1.84}, {"member": "a dangling bond on Si, backed by two Si and one O, at H120, 0.6 Å into the Si from interface 2, the lower (001) face of Si under HfSiO₄", "HSE06": 2.11, "HISS": 2.3, "r²SCAN": 2.02, "RPBE": 1.92}], "agreement": {"margin": 0.05, "all methods": {"on_each_member's_sign": {"agree": 4, "disagree": 0}, "on_each_pair's_order": {"agree": 6, "disagree": 0}}, "HISS against HSE06": {"on_each_member's_sign": {"agree": 4, "disagree": 0}, "on_each_pair's_order": {"agree": 6, "disagree": 0}, "mean_difference": 0.175, "mean_absolute_difference_as_percent_of_the_mean_size": 9.2, "mean_absolute_difference_in_changes_between_members_as_percent_of_their_mean_size": 11.3}, "r²SCAN against HSE06": {"on_each_member's_sign": {"agree": 4, "disagree": 0}, "on_each_pair's_order": {"agree": 6, "disagree": 0}, "mean_difference": -0.09, "mean_absolute_difference_as_percent_of_the_mean_size": 4.7, "mean_absolute_difference_in_changes_between_members_as_percent_of_their_mean_size": 0.0}, "RPBE against HSE06": {"on_each_member's_sign": {"agree": 4, "disagree": 0}, "on_each_pair's_order": {"agree": 6, "disagree": 0}, "mean_difference": -0.172, "mean_absolute_difference_as_percent_of_the_mean_size": 9.1, "mean_absolute_difference_in_changes_between_members_as_percent_of_their_mean_size": 11.9}}}]}